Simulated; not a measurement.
{"formula": "La2Fe2Ge2N", "space_group": "C2/m", "property": "orbital make-up of the electronic states", "method": {"name": "r²SCAN, with Löwdin's projections of the states", "program": "our DFT code", "known_error": "In our tests on 61 crystals, our DFT code and VASP agreed within 0.05 eV on a centre and 1 point on a share nine times in ten, but another choice of orbitals often changes a share by 10 to 60% of itself, and typically moves a centre by 0.1 eV, or by 0.3 for an early metal's d and 0.7 for a metal's p."}, "notes": ["Our DFT code projects the states on free atoms' orbitals, made orthogonal by Löwdin's method, and our own script averages over energy, so counts and shares are approximate.", "A shell's centre is the mean energy of the middle 80% of its filled states, over all its element's atoms, and its marks are the means around their 10% and 90% points. Its count includes its share of the bonds, so a formally empty shell has one too.", "What a shell has below the lowest energy that is counted, as in the 2s bands of N, O and F, is left out, so its count can be short.", "Energies are from the Fermi level, and states are counted down to −12 eV, or −17 for Ge 4s. A shell may have gaps between its marks, so its centre is a mean and needn't be a level. Weight in a distant band can pull a mark far out, and the centre too.", "Densities of states are of both spins, and are converged to about 5%, except beside narrow peaks and in dips. Those at the Fermi level are averaged over about 0.1 eV, so beside a steep edge they take in its tail.", "The rest of the states lies in shells that aren't named, such as most elements' outer s, or in no orbital, as between the atoms. Most metals' empty p shells aren't projected on, so their neighbours' counts and shares take in part of that weight.", "The d shell of La is wide enough to take in part of the neighbours' states, so its weight in the filled states and at the Fermi level can be too high.", "The f shell of La is empty in the free atom, so its count is mixed in from other states, and its weight in the filled states and at the Fermi level depends much on the projection.", "The remaining notes are on the crystal's structure and ground state.", "r²SCAN can give a metal moments that are too large, or that the real one lacks, and can choose the wrong order."], "caution": "The crystal's structure or ground state is in some doubt; see the notes after the results.", "values": {"filled_shells": {"La 5d": {"electrons_per_atom": 2.0, "centre_eV": -2.65, "lower_mark_eV": -7.2, "upper_mark_eV": -0.5}, "La 4f": {"electrons_per_atom": 0.2, "centre_eV": -1.94, "lower_mark_eV": -5.3, "upper_mark_eV": -0.3}, "Fe 3d": {"electrons_per_atom": 6.5, "centre_eV": -2.93, "lower_mark_eV": -5.0, "upper_mark_eV": -0.8}, "Ge 4s": {"electrons_per_atom": 1.4, "centre_eV": -8.71, "lower_mark_eV": -9.5, "upper_mark_eV": -5.6}, "Ge 4p": {"electrons_per_atom": 3.1, "centre_eV": -2.5, "lower_mark_eV": -4.3, "upper_mark_eV": -0.8}, "N 2p": {"electrons_per_atom": 4.1, "centre_eV": -4.41, "lower_mark_eV": -5.8, "upper_mark_eV": -2.1}}, "states_at_the_fermi_level_per_eV_per_atom": 0.38, "mean_states_per_eV_per_atom_in_ranges_from_the_fermi_level": {"−1.5 to 0 eV": 0.6, "−0.3 to 0 eV": 0.41, "0 to 0.3 eV": 0.4, "0 to 1.5 eV": 0.7}, "shares_at_the_fermi_level_percent": {"La 5d": 38, "Fe 3d": 37, "Ge 4p": 13, "La 4f": 4, "N 2p": 2, "Ge 4s": 1, "the rest": 5}, "states_at_the_fermi_level_per_eV_per_atom_of_its_element": {"La 5d": 0.49, "La 4f": 0.054, "Fe 3d": 0.48, "Ge 4s": 0.011, "Ge 4p": 0.17, "N 2p": 0.058}}, "structure": {"cell": {"a": 11.292, "b": 4.03, "c": 7.212, "beta": 125.92}, "sites": [["La", "4i", 0.4468, 0, 0.7105], ["Fe", "4i", 0.1871, 0, 0.0728], ["Ge", "4i", 0.1759, 0, 0.7189], ["N", "2a", 0, 0, 0]], "relaxed_in": "r²SCAN", "starting_structure": "a calculated one, made by putting other elements into a structure from the Materials Project or the Crystallography Open Database and relaxing it with the learned potential PET-OMat"}, "ground_state": {"method": "r²SCAN", "program": "our DFT code", "energy_above_hull_meV_per_atom": 4, "magnetic_order": "antiferromagnetic"}, "notes_on_the_results": {"notes": ["Within 1.5 eV of the Fermi level the density of states, per eV and atom and averaged over about 0.1 eV, is highest (1.02) at +1.15 eV. Within 1.5 eV of the Fermi level it is lowest (0.33) at −0.35 eV.", "The remaining notes are on the crystal's structure and ground state.", "In its magnetic order, a distortion shifts atoms by up to 0.03 Å, which is averaged out in the structure that is given."]}, "run_times": {"this_property": ["Our DFT code, r²SCAN single point with density of states (14 atoms, 210 k-points, 1,188-point k-mesh for the density of states, spin-polarised): 10 min on 16 vCPUs (AMD EPYC)."]}}